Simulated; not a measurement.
{"fragment": "NH", "formula": "HN", "face": "RhAl(110)", "about": "Part of a network of reactions for the thermal atomic layer deposition of RhAl on itself. The slab was cut from the crystal at rev-vdW-DF2's lattice (a = 2.990 Å), and is 6.4 Å thick, with its lowest 50% of atoms held and Al and Rh outermost. In rev-vdW-DF2 it had the lowest surface energy of 8 endings of 5 low-index faces that aren't polar, each in its smallest cell, at chemical potentials midway between those of the film's equilibria with its two neighbouring solids. In rev-vdW-DF2's tests of this slab with Cl, CO and an adatom, a finer k-mesh than the energies' moved an energy of adsorption by up to 0.04 eV (2.3%), a wider cell (where the site was the same) by 0.009 eV (0.5%), and more held layers by 0.06 eV (3.7%), where the percentages are of those energies' mean size.", "method": "Plane-wave PAW DFT. rev-vdW-DF2 made the structures and vibrations, from starts that learned potentials proposed, and r²SCAN+rVV10, optB88-vdW and RPBE are single points on those structures. optB88-vdW is close kin to rev-vdW-DF2, so their agreement shows little, and RPBE has no dispersion, so it binds large fragments too weakly. A star marks what is adsorbed. Each fragment is alone in its cell on a clean face, where a film that grows is crowded and rough. Energies are electronic, with no zero-point energy unless they say so. The slab is Al32Rh32, with its lowest 32 atoms held, in a cell of 1.01 nm² by 22.5 Å, with a dipole correction. Its k-mesh is 2×2 shifted for structures and 3×3 for energies, which are extrapolated from a Gaussian smearing of 0.2 eV. Each energy had a search for lower electronic states. rev-vdW-DF2's also tested for a magnet, and the other methods have spin only where it found one. Free molecules and solids were relaxed in rev-vdW-DF2 too, in cells and meshes of their own, and each method has one cutoff for them and the slab. Atoms count as bonded within 1.22 times the sum of their covalent radii plus 0.1 Å, and hollows of different stacking aren't told apart. Wavenumbers are with the slab held still, so by the reduced mass the stretch of a bond to one of its atoms is too low, by up to about half where that atom is much the lighter.", "search": "The learned potential PET-MAD relaxed 32 starts, which were made by docking it at random sites. It then tried 16 changes to the lowest. Another learned potential relaxed 48 more starts. DFT relaxed 2 of the proposed structures.", "known_errors": ["Against 9 binding energies of H, O and small molecules on Ru, Rh and Ir, derived from measurements, the mean absolute error was 0.33 eV (29% of the mean size) in rev-vdW-DF2, 0.49 (43%) in r²SCAN+rVV10, 0.33 (29%) in optB88-vdW and 0.29 (25%) in RPBE. In rev-vdW-DF2, all of them were too strong. RPBE's error is mostly that of NH₃ and two alkanes, which it binds too weakly or not at all. In rev-vdW-DF2, 7 differences between them of over 0.2 eV (0.61 on average) were 25% off, and 100% had the right sign. So rev-vdW-DF2 missed our pass mark (0.2 eV and 25%, with differences under 50% off and 85% right in sign). Trends between faces are barely tested. No measured case had a halogen, a precursor or a large ligand, or was on Mo or a compound.", "A random 75 early fragments were searched again, about three times as hard and from another seed. In rev-vdW-DF2 that found a state over 0.1 eV lower (3% of a mean formation energy) in 6 of them, by at most 0.8 eV. The larger ones among them had had about 50 to 65 starts on PET-MAD, where later ones have 112."], "formation_energy_eV": {"reaction": "NH3(g) → NH* + H2(g)", "rev-vdW-DF2": -0.24, "r²SCAN+rVV10": -0.29, "optB88-vdW": -0.33, "RPBE": 0.25, "range": "0.58 eV, 209% of their mean size (0.09 eV without RPBE)", "signs": "differ, but only by RPBE's"}, "in_rev-vdW-DF2": {"bonded": "N to 2 Al and 1 Rh", "bonds_to_the_slab_Å": {"N1–Al(s)": [1.89, 1.89], "N1–Rh(s)": [2.34]}, "own_bonds_Å": {"N1–H2": 1.03}, "bader_charge_e": -1.31, "bader_charges_e": {"N1": -1.68, "H2": 0.37}, "work_function_eV": {"clean": 5.05, "with_it": 4.72}, "d_band_centre_of_the_bonded_atoms_when_clean_eV": -1.61, "largest_move_of_a_slab_atom_Å": 0.09, "wavenumbers_cm-1": "119 485 508 710 836 3386", "poses_and_their_eV_above_it_on_the_structures_mesh": [["N to 2 Al and 1 Rh", 0.0], ["N to 1 Al and 2 Rh", 0.36]], "structure_Å": "N1 0.00 0.00 1.06; H2 -0.06 0.04 2.08; Al(s) 1.07 1.13 0.00; Al(s) -0.71 -1.39 0.00; Rh(s) -1.62 1.15 -0.18"}, "run_times": ["a search for a fragment's poses with the learned potential PET-MAD (66 atoms): 79 s on 16 vCPUs (AMD EPYC).", "relaxations with a learned potential, and not DFT (66 atoms): 3 s on one shared H100.", "rev-vdW-DF2 relaxation of a slab, 3 runs (64 to 66 atoms): 21 to 99 s each on 16 vCPUs (AMD EPYC).", "rev-vdW-DF2 single point on a slab, with a search for lower electronic states, 3 runs (64 to 66 atoms): 12 to 145 s each on 16 vCPUs (AMD EPYC).", "r²SCAN+rVV10 single point on a slab, with a search for lower electronic states, 2 runs (64 to 66 atoms): 55 to 67 s each on 16 vCPUs (AMD EPYC).", "optB88-vdW single point on a slab, with a search for lower electronic states, 2 runs (64 to 66 atoms): 19 to 30 s each on 16 vCPUs (AMD EPYC).", "RPBE single point on a slab, with a search for lower electronic states, 2 runs (64 to 66 atoms): 16 to 21 s each on 16 vCPUs (AMD EPYC).", "rev-vdW-DF2 force constants of an adsorbate by finite differences in the DFT code (66 atoms): 398 s on 16 vCPUs (Intel Xeon)."]}